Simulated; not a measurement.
{"formula": "HfCr3Pt12", "space_group": "P4/mmm", "property": "plasma frequency and Fermi velocity", "method": {"name": "r²SCAN", "program": "The DFT code and BoltzTraP2 26.3.1", "known_error": "In our tests on 28 metals, its plasma frequencies missed the measured ones by 13% in the median and were mostly too high, most of all in the magnets Fe and FeSn, at 1.7 and 2.6 times the measured."}, "notes": ["BoltzTraP2 interpolated the bands from 3750 irreducible k-points. The sums over the Fermi surface are at 300 K, without spin–orbit coupling. The plasma frequency is Drude's, unscreened. All electrons are taken to have one mean free path λ, which isn't calculated. Correlations that make electrons heavier are left out.", "These are the figures of the magnetic order that is given, and can change much with that order.", "The remaining notes are on the crystal's structure and ground state.", "r²SCAN puts the magnetic metals Cr, Fe and Co too low in energy beside many of their compounds, so one that has been made can seem unstable, most of all where that element is among its competing phases.", "r²SCAN can give a metal moments that are too large, or that the real one lacks, and can choose the wrong order."], "caution": "The crystal's structure or ground state is in some doubt; see the notes after the results.", "values": {"plasma_frequency_eV": 3.92, "rms_fermi_velocity_1e5_m_per_s": 2.76, "resistivity_times_mean_free_path_1e-16_ohm_m2": 10.6, "lowest_plasma_frequency_eV": 3.12, "highest_plasma_frequency_eV": 4.26, "resistivity_times_mean_free_path_along_best_axis_1e-16_ohm_m2": 9.07, "resistivity_times_mean_free_path_along_worst_axis_1e-16_ohm_m2": 16.3, "spin_polarisation_of_current_percent": 5}, "structure": {"cell": {"a": 3.929, "c": 15.703}, "sites": [["Hf", "1a", 0, 0, 0], ["Cr", "1b", 0, 0, 0.5], ["Cr", "2g", 0, 0, 0.2565], ["Pt", "1c", 0.5, 0.5, 0], ["Pt", "1d", 0.5, 0.5, 0.5], ["Pt", "2h", 0.5, 0.5, 0.253], ["Pt", "4i", 0, 0.5, 0.1286], ["Pt", "4i", 0, 0.5, 0.3775]], "relaxed_in": "r²SCAN", "starting_structure": "a guess, made by putting other elements into another crystal's structure, and relaxing or resizing it with learned potentials"}, "ground_state": {"method": "r²SCAN", "program": "dft", "energy_above_hull_meV_per_atom": 4, "magnetic_order": "ferromagnetic", "kind_of_order_is_decided_in_this_method": false}, "notes_on_the_results": {"notes": ["The plasma frequency is 4.26 eV in the ab plane and 3.12 along c, with a root mean square of 3.92.", "The resistivity times λ is 9.07 × 10⁻¹⁶ Ω m² in the ab plane and 16.3 along c, with a harmonic mean of 10.6.", "The mean plasma frequency is 2.84 eV for the majority spin and 2.70 eV for the minority spin, which add in squares. In these sums the two spins have 0.88 and 0.29 states per eV and atom, with root-mean-square velocities of 2.31 and 3.82 × 10⁵ m/s. With one relaxation time, the current's spin polarisation is 5%, in favour of the majority spin.", "The remaining notes are on the crystal's structure and ground state.", "The magnetic order is undecided, since the lowest states are too close to rank with confidence."]}, "run_times": {"this_property": ["r²SCAN single point with band energies, 35 runs (16 atoms, 1,152 k-points, spin-polarised): from 95 s (bands at 98 k-points) to 4.3 min (bands at 268 k-points) on 16 vCPUs (Intel Xeon), summing to 92 min.", "BoltzTraP2, band interpolation and Boltzmann transport, 5 runs (16 atoms): from 7 s (32 bands, 44 irreducible k-points) to 36 s (32 bands, 1,377 irreducible k-points) on 4 vCPUs (AMD EPYC), summing to 81 s.", "BoltzTraP2, band interpolation and Boltzmann transport (16 atoms, 32 bands, 3,750 irreducible k-points): 87 s on 32 vCPUs (Intel Xeon).", "Together these used 25 vCPU-hours."]}}